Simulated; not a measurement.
{"formula": "RbC3O3", "space_group": "C2/m", "property": "electric field gradients and quadrupole couplings", "method": {"name": "r²SCAN", "program": "dft", "known_error": "In our tests on 74 crystals, 83 quadrupole couplings of various elements lay typically 10% from the measured ones, and within 25% four times in five, though small ones can be far off."}, "notes": ["The gradients are for atoms at rest. Vzz is the tensor's principal value of largest size. A coupling is the size of eQVzz/h, for the isotope's tabulated quadrupole moment Q (Stone, IAEA, INDC(NDS)-0833, 2021). A site's number counts its element's sites in the structure's order.", "The remaining notes are on the crystal's structure and ground state.", "The gap in r²SCAN is typically 20 to 30% too narrow, by our tests."], "values": {"sites": {"Rb": {"Vzz_1e21_V_per_m2": 6.6, "asymmetry": 0.58, "Vzz_axis": "at 79° to its shortest bond (to O)", "isotope": "87Rb", "quadrupole_coupling_size_MHz": 21.3, "highest_NQR_line_MHz": 11.2}, "C1": {"Vzz_1e21_V_per_m2": 3.87, "asymmetry": 0.35}, "C2": {"Vzz_1e21_V_per_m2": 3.73, "asymmetry": 0.33}, "O1": {"Vzz_1e21_V_per_m2": -16.8, "asymmetry": 0.04, "isotope": "17O", "quadrupole_coupling_size_MHz": 10.4, "highest_NQR_line_MHz": 3.12}, "O2": {"Vzz_1e21_V_per_m2": -17.1, "asymmetry": 0.08, "isotope": "17O", "quadrupole_coupling_size_MHz": 10.6, "highest_NQR_line_MHz": 3.17}}}, "structure": {"cell": {"a": 12.476, "b": 8.4, "c": 3.765, "beta": 97.91}, "sites": [["Rb", "4i", 0.1621, 0, 0.5859], ["C", "4g", 0, 0.3232, 0], ["C", "8j", 0.0891, 0.4119, 0.8689], ["O", "4g", 0, 0.1754, 0], ["O", "8j", 0.1643, 0.3395, 0.7573]], "relaxed_in": "r²SCAN", "starting_structure": "a measured one from the Crystallography Open Database"}, "ground_state": {"method": "r²SCAN", "program": "dft", "energy_above_hull_meV_per_atom": 264, "magnetic_order": "none"}, "run_times": {"this_property": ["r²SCAN single point with electric field gradients (14 atoms, 210 k-points): 10 s on 4 vCPUs (AMD EPYC)."]}}